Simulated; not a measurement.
{"formula": "B2O3", "space_group": "Cmc2_1", "property": "point defect", "of": {"defect": "O vacancy", "site": ["O", "4a", 0, 0.2453, 0.9325]}, "method": {"name": "DD-RSH-CAM supercell at one k-point, with the atoms held where r²SCAN left them after a search in PBEsol, and corrected for its size", "program": "VASP 6.6.1, with our DFT code for the band gap and the permittivities, and pydefect 0.10.1 for the correction", "known_error": "Seven anion vacancies' levels were 0.2 eV from measured ones on average."}, "notes": ["In our tests on nine oxides of Zn, Cd or main-group metals, DD-RSH-CAM's gap was always wider than the measured one, by 0.7 eV on average. So this gap may be too wide, and levels may lie nearer one edge or both than is given.", "The remaining notes are on the crystal's structure and ground state.", "The measured crystal that matches it was made under high pressure, and may be only metastable at normal pressure.", "A real form can lie above another if it is made at high pressure or temperature. DFT can also misrank two forms, as r²SCAN puts rutile above anatase, and hcp Co above bcc.", "The gap in r²SCAN is typically 20 to 30% too narrow, by our tests."], "caution": "Some of these results are doubtful; see the notes after them.", "structure": {"cell": {"a": 7.809, "b": 4.617, "c": 4.132}, "sites": [["B", "8b", 0.1651, 0.1591, 0], ["O", "4a", 0, 0.2453, 0.9325], ["O", "8b", 0.2091, 0.1304, 0.3505]], "relaxed_in": "r²SCAN", "starting_structure": "a measured one from the Crystallography Open Database"}, "values": {"host_band_gap_eV": 12.96, "stable_charges": [2, 0, -1], "further_charges_may_be_stable": true, "transition_levels": [{"charges": "+2/0", "above_valence_band_eV": 5.48, "below_conduction_band_eV": 7.48}, {"charges": "0/-1", "above_valence_band_eV": 8.64, "below_conduction_band_eV": 4.32}]}, "ground_state": {"method": "r²SCAN", "program": "our DFT code", "energy_above_hull_meV_per_atom": 11, "magnetic_order": "none"}, "notes_on_the_results": {"notes": ["Charges from +2 to −4 were calculated, in a supercell of 120 atoms whose images lie 10.0 Å apart. There, at one mean-value k-point, away from Γ, VASP relaxed 21 defect structures with PBEsol, and then, with r²SCAN, the best at each charge that the defect held. A relaxation stops, often at its first step in the second functional, once it is predicted to gain under 4 meV more in the first or 8 meV in the second, and that gain is counted. One that runs out of steps may have up to 50 meV left. The size correction (after Kumagai and Oba) uses a static permittivity of 6.1 to 6.3 by axis. Of two sites it is on the one that is lowest at a charge of +2, by 0.88 eV in PBEsol. Its other charges were started only there, and on another site its levels may differ.", "VASP then ran DD-RSH-CAM on seven of the defect's structures and on the perfect cell, with the atoms held. Those are the states that were stable in r²SCAN or might become so, and the hybrid hasn't tested any other charge. The valence-band top is the perfect cell's highest level, moved by r²SCAN's step from its k-point to the true top, and the gap of 13.0 eV is DD-RSH-CAM's by our DFT code. DD-RSH-CAM's share of exact exchange falls from 100% at short range to 35% at long range, which is the inverse of the crystal's electronic permittivity, and is half way between at 0.3 Å.", "The study in r²SCAN has these doubts. A charge more negative than −2 would be unusual for this defect, and isn't counted. Whether a charge more negative than −1 is stable isn't known, since that turns on an energy that this method can't give. The hybrid ran only on its structures, so a level beside a charge of −3 isn't settled here either.", "At a charge of −2 it was run only without spin, between two states that have spin. So a lower state there may have been missed, and the level that skips it isn't settled.", "As the Fermi level rises through the gap, the defect's charge seems to go from +2 to 0, then −1, then −3, then −4. (+2/0) lies 5.48 eV above the valence-band top and 7.48 eV below the conduction-band bottom. It takes more than one electron at once (negative U), and there the charge +1 lies 0.64 eV higher. (0/−1) lies 8.64 eV above the valence-band top and 4.32 eV below the conduction-band bottom. (−1/−3) isn't settled, and came out 9.00 eV above the valence-band top and 3.96 eV below the conduction-band bottom. It takes more than one electron at once, but there the charge −2 lies 0.09 eV higher, so near that a negative U isn't shown. (−3/−4) isn't settled, and came out 9.59 eV above the valence-band top and 3.37 eV below the conduction-band bottom.", "Counting from the valence-band top, the study from r²SCAN's energies, in HSE06's gap of 10.6 eV, has (+2/0) at 3.66 eV; (0/−1) at 7.03 eV; (−1/−3) at 7.37 eV; (−3/−4) at 8.00 eV. That puts (+2/0) 6.98 eV, (0/−1) 3.61 eV, (−1/−3) 3.27 eV and (−3/−4) 2.63 eV below HSE06's conduction-band bottom. Not all of that study's levels are settled.", "At a charge of +2, its 2 nearest B (at first 1.38 Å away) move about 0.55 Å outwards. At a charge of 0, its 2 nearest B (at first 1.38 Å away) move about 0.25 Å inwards. At a charge of −1, with one unpaired electron and 76% of the atoms' spin on two B, its 2 nearest B (at first 1.38 Å away) move about 0.2 Å inwards. At a charge of −3, with one unpaired electron and 68% of the atoms' spin on one B, one B atom nearby moves 1.3 Å, into the empty site, and then has 3 B at 1.65 to 1.90 Å, while 2 other B atoms move 0.7 Å towards the site. At a charge of −4, one B atom nearby moves 1.5 Å, into the empty site, and then has 3 B at 1.53 to 1.81 Å, while 2 other B atoms move 0.8 to 0.9 Å towards the site.", "At a charge of −2, DD-RSH-CAM leaves a force of 0.9 eV/Å, net of any in the perfect cell, on an atom of a localised state that misses being stable by 0.09 eV, so that state might gain up to some tenths of an eV by relaxing.", "At a charge of −3 or −4 the defect has more electrons than its kind usually holds. The extra electrons may be trapped on the host's atoms beside it, and no run shows whether they would be lower if trapped far away.", "At a charge of −3 and −4 it has in effect become B on O's site beside a vacancy of B. No barrier to that change was calculated, so a plain vacancy may persist, with other levels. Only the nearest neighbours are listed, so longer bonds may be left out.", "The remaining notes are on the crystal's structure and ground state.", "The crystal lies 11 meV per atom above another structure of this formula, a measured one (COD 1510796) in space group P3_121."]}, "run_times": {"this_property": ["Our DFT code, r²SCAN DFPT permittivity and Born charges with their ground state (10 atoms, 120 k-points, further k-points of its own for the field's response): 10 s on 4 vCPUs (AMD EPYC).", "Our DFT code, RPA@r²SCAN dielectric matrix at one q-point with its ground state (10 atoms, 6 k-points, 669 empty bands, 150 eV screening cutoff): 10 s on 4 vCPUs (AMD EPYC).", "Our DFT code, DD-RSH-CAM single point (10 atoms, 64 k-points): 12 s on 16 vCPUs (AMD EPYC).", "Our DFT code, DD-RSH-CAM's screened stand-in single point with band energies (10 atoms, 64 k-points, bands at 4 k-points): 20 s on 16 vCPUs (AMD EPYC).", "Our DFT code, r²SCAN single point (10 atoms, 120 k-points): 6 s on 4 vCPUs (AMD EPYC).", "Our DFT code, HSE06 single point with band energies (10 atoms, 64 k-points, bands at 4 k-points): 16 s on 16 vCPUs (AMD EPYC).", "Our DFT code, r²SCAN single point with band energies (10 atoms, 7×7×7 k-mesh, bands at 4 k-points): 8 s on 4 vCPUs (AMD EPYC).", "Our DFT code, r²SCAN DFPT Γ-point phonons, permittivity and Born charges with their ground state (10 atoms, 120 k-points, further k-points of its own for the field's response): 11 s on 16 vCPUs (AMD EPYC).", "pydefect, finite-size charge corrections, 30 runs: 2 to 3 s each on 4 vCPUs, summing to 79 s.", "Its runs, timed or not, include those on the perfect crystal, and the semilocal search for the defect's structures."]}}